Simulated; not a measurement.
{"formula": "Ca2PdSi", "space_group": "Amm2", "property": "Bader charges", "method": {"name": "r²SCAN, with Bader's analysis of the density", "program": "our DFT code", "known_error": "In our tests on over 100 crystals, our DFT code's and VASP's mean charges of an element differed by 0.01 e in the median, and by about 0.3 e at most, in perchlorates, where our DFT code's match a calculation with all the electrons."}, "notes": ["A Bader charge is not an oxidation state: in a salt it's usually smaller, and in an alloy it also counts how the atoms share the space.", "Our own script averages the atoms' charges, and gives any maximum of the density on a bond between two like atoms of a non-metal or metalloid to those atoms.", "Electrons between the atoms, as in an electride, count as an atom's unless the density has a maximum there."], "values": {"mean_charges_e": {"Ca": 1.36, "Pd": -1.68, "Si": -1.04}, "mean_basin_volumes_Å3": {"Ca": 15.8, "Pd": 35.0, "Si": 32.6}}, "structure": {"cell": {"a": 4.338, "b": 4.575, "c": 9.992}, "sites": [["Ca", "2a", 0, 0, 0], ["Ca", "2b", 0.5, 0, 0.2899], ["Pd", "2a", 0, 0, 0.696], ["Si", "2b", 0.5, 0, 0.5969]], "relaxed_in": "r²SCAN", "starting_structure": "a calculated one from the Alexandria database"}, "ground_state": {"method": "r²SCAN", "program": "our DFT code", "energy_above_hull_meV_per_atom": 67, "magnetic_order": "none"}, "notes_on_the_results": {"notes": ["The remaining notes are on the crystal's structure and ground state.", "Another structure of this formula, one from Alexandria in space group P2_1/m, lies 15 meV per atom below the crystal."]}, "run_times": {"this_property": ["Our DFT code, r²SCAN single point with Bader charges (4 atoms, 2,200 k-points): 66 s on 4 vCPUs (Intel Xeon)."]}}